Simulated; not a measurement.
{"formula": "Fe2Pd2Pt5", "space_group": "C2/m", "property": "band gap", "method": {"name": "HSE06, without phonons or spin–orbit coupling", "program": "dft", "known_error": "In our tests HSE06 closed several narrow gaps, of up to 0.3 eV, and an optical one of 0.75 eV. A zero can also be false where the real crystal has a lower symmetry."}, "notes": ["The remaining notes are on the crystal's structure and ground state.", "r²SCAN puts the magnetic metals Cr, Fe and Co too low in energy beside many of their compounds, so one that has been made can seem unstable, most of all where that element is among its competing phases.", "r²SCAN can give a metal moments that are too large, or that the real one lacks, and can choose the wrong order."], "values": {"band_gap_eV": 0.0}, "structure": {"cell": {"a": 4.733, "b": 8.311, "c": 6.888, "beta": 102.38}, "sites": [["Fe", "4i", 0.2353, 0, 0.6673], ["Pd", "4g", 0, 0.3362, 0], ["Pt", "2a", 0, 0, 0], ["Pt", "8j", 0.2323, 0.3374, 0.6623]], "relaxed_in": "r²SCAN", "starting_structure": "a calculated one from the Alexandria database"}, "ground_state": {"method": "r²SCAN", "program": "dft", "energy_above_hull_meV_per_atom": 59, "band_gap_eV": 0.0, "band_gap_with_spin_orbit_eV": 0.0, "magnetic_order": "ferromagnetic"}, "notes_on_the_results": {"notes": ["Neither spin has a gap at the Fermi level in HSE06."]}, "run_times": {"this_property": ["HSE06 single point with band energies (9 atoms, 147 k-points, bands at 15 k-points, spin-polarised): 1.9 min on 16 vCPUs (Intel Xeon).", "HSE06 single point (9 atoms, 147 k-points, spin-polarised): 2.0 min on 16 vCPUs (Intel Xeon).", "Together these used 63 vCPU-minutes."]}}